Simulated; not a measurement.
{"title": "Selective deposition: MoCl₅ [molybdenum pentachloride] on a layer of the inhibitor SiMe(NMe₂)₃ [tris(dimethylamino)(methyl)silane] on bare Mo(110)", "layer": {"each_molecule_binds_by": "SiMe(NMe₂)₃ → SiC₅H₁₅N₂* + C₂H₆N*", "molecules_in_the_full_cell": 2, "molecules_per_nm2": 1.3, "note": "The layer is taken as given here, whether or not it would form and last at a process's temperature."}, "notation": "A star marks what is bound to the surface, and an inhibitor's group is written as its formula in square brackets.", "series": [{"series": "Selective deposition: MoCl₅ [molybdenum pentachloride] on a layer of SiMe(NMe₂)₃ [tris(dimethylamino)(methyl)silane] on each surface", "what_changes": "the surface"}, {"series": "Selective deposition: each precursor on a layer of SiMe(NMe₂)₃ [tris(dimethylamino)(methyl)silane] on bare Mo(110)", "what_changes": "the precursor"}, {"series": "Selective deposition: MoCl₅ [molybdenum pentachloride] on a layer of each inhibitor on bare Mo(110)", "what_changes": "the inhibitor"}], "method": {"slab": "The slab was cut from the bulk crystal, with 4 atomic layers. The lowest 2 are held at the bulk's places. Its pattern was then repeated in a wider cell. Learned potentials proposed the layer's packing. For this record DFT relaxed all but the 44 held atoms of the slab's 152 (Mo₈₈Si₂C₁₄H₄₂N₆), in a periodic cell of 12.96 by 13.34 Å at 117° (1.54 nm²) that is 27.5 Å high. Those atoms and that height are the full layer's.", "dft": "Plane-wave PAW DFT, with a cutoff of 510 eV (around which the plane waves fade out), a 2×2 mesh of k-points shifted from Γ by 0.5 and 0.5 of a step, Gaussian smearing of 0.2 eV and a dipole correction. Each gas is one molecule in a box, at the same cutoff. Structures were converged on r²SCAN+rVV10's own forces, to 0.05 eV/Å, or at worst 0.1, unless a doubt says otherwise, by our optimiser, in which a learned potential only chooses the next point. Each energy is then a single point with a search for lower electronic states, magnetic ones included. The values in optB88-vdW and rev-vdW-DF2 are such single points on r²SCAN+rVV10's structures, and not those methods' own minima or saddles.", "search": "The structures were proposed by the potential PET-MAD (PET-MAD-S 1.6, learned from r²SCAN without spin), with D3(BJ) added. For binding, the whole precursor was dropped on the layer from up to 32 starts, and the lowest were briefly annealed with the layer. A reaction's own start counts as bound too, unless the potential's way in to it has a hump that would hinder it. A lower start behind such a hump is noted, or listed as a reaction if it binds by over 1.8 eV. Each search's energies count from the lowest, in DFT, of a few forms of the layer alone, among them any lower one that it had itself made. These reactions were searched, unless a note says otherwise: the sort that is fastest on the clean face and up to two others, at the roomiest places that the layer leaves, and the likeliest of a few sorts of attack on the inhibitor. For each, the precursor was lowered into the layer from up to 32 starts, held with its bonds half made, and annealed. The lowest structures were climbed to saddles, or scanned along those bonds. Where the top was low, the precursor was also drawn back out by stages, to look for a higher point on its way in. DFT then converged the best path's top and its products, but didn't follow the path between them. A saddle has a negative curvature in DFT along the reacting bonds, and may have soft unstable motions besides. Where none was reached, the top is a structure that springs held, without the springs' energy, which can lie above or below the true saddle. Where the way in has a top too, the values are for the one whose free energy at 500 K is estimated to be higher, and each rate takes whichever is higher by its own method and temperature. A second learned potential also annealed some of the best structures, and its structure is used where DFT found that clearly lower. A lower pose or path, or another reaction altogether, may exist.", "states": "All of these are r²SCAN+rVV10's, unless a key names another method. An atom's number is its place in the cell, and a bonded neighbour is any atom within about 1.3 times the sum of the covalent radii, which at a saddle can be a mere contact. Energies count from the surface before the step, with any arriving gas far away. Atoms' moments are Hirshfeld's. The dipole is the whole cell's, and is positive where its positive end is on top. The room above a site is the mean distance to the inhibitors' nearest heavy atom from points 1.5, 3 and 4.5 Å above it, each counted up to 6 Å. Positions are those of the precursor and the atoms that hold it, with the vacuum along +z.", "rates": "Rates are by transition-state theory, from each named method's energies on r²SCAN+rVV10's structures, with a value for each temperature. The spread is the range of the methods' logarithms. rev-vdW-DF2 and optB88-vdW are close kin, so their agreement shows little. Gases are ideal, with their translation, rigid rotation, symmetry number and spin. Vibrations from the clean face are r²SCAN+rVV10's harmonic ones for the same sort of state without the inhibitor, so they leave out any entropy that crowding takes. Estimated vibrations come from a rule of ours, which turns a gas's rigid motions into soft vibrations and is fitted to calculated ones, so their prefactors are only typical ones. On 919 calculated states, most of them outside that fit, it misses the free energy's thermal part by 12% on average (about 13-fold in a rate at 280 °C), and by far more with bulky ligands, so it's shifted to match a like calculated state where there is one. Every site is taken to cover 0.2 nm², to match the calculated one, to ignore its neighbours and to trap each molecule that strikes it while it's empty. Desorption follows from that by detailed balance. “At once” marks a constant over kT/h, about 10¹³ s⁻¹, where this theory fails and no spread is given. A reaction's rate is how fast an unreacted site is converted for good, if that were its only reaction. A product can fall back until its by-product leaves, or until a further step uses it up, which is assumed to take a second. Only the time that a site spends unreacted is counted, so a rate can exceed that step's. A reaction with no barrier, whose product lies below the bound molecule, is taken straight from the gas, with no wait as that molecule, so its rate is an upper limit. The rate includes the wait for a molecule, so it can't exceed the collisions, and methods that all reach that limit may still differ on the barrier. Tunnelling, other conformers and a weakly bound molecule's free gliding are left out, so the spread isn't the whole error. These are single steps on an ideal face, and not rates of growth."}, "known_errors": ["This method's transition states missed our check against measurements: r²SCAN+rVV10 put 18 of 19, mostly of small molecules on silicon and metals, lower against the gas than experiments do, and was off by 0.38 eV on average (76% of their mean size, or 3.7 decades in a rate at 250 °C), and rev-vdW-DF2 by 0.30 eV (59%). A second check judged r²SCAN+rVV10's mean errors by pass marks that we fixed beforehand. Its measurements are mostly of small molecules, and its desorptions mostly of weakly bound ones, near 200 K. The 55 free-energy barriers to desorption from metals were 22% off, mostly too high, which passes, but is no better than guessing one value for all (rev-vdW-DF2 was 30% off, mostly too low, and misses). Without Au and Ag r²SCAN+rVV10's error is 32%, which would miss. The 31 on bare oxides and graphite were 18% off, which passes (rev-vdW-DF2 was 29% off, and misses). The 20 prefactors of desorption were 1.5 decades off, mostly too high, which only just passes, but is no better than guessing one value for all. The 16 free-energy barriers to a first reaction on metals were 26% off, mostly too low, which misses (rev-vdW-DF2 was 26% off, mostly too low, and misses). The 14 free-energy barriers to a layer's decomposition on metals were 51% off, mostly too high, which misses, and is no better than guessing one value for all (rev-vdW-DF2 was 50% off, and misses). The worst was four times too high, in a perfect layer that left its fragments no free site, and 3 more layers gave no value. The 10 chances that a precursor reacts at a collision were 4.2 decades off, too high in 8, which misses, and is no better than guessing one value for all (rev-vdW-DF2 was 4.0 decades off, too high in 8, and misses). About half of those references are our estimates from the dose that saturates a face, whereas the calculation is for its best site. The 12 chances that H₂ or CH₄ reacts at a collision with a metal were 1.6 decades off, too high in 12, which passes (rev-vdW-DF2 was 1.0 decades off, too high in 10, and passes). The 43 full layers' densities were 27% off, which misses. On metals the outcome was right for 42 of 43 molecules that react on heating, and 18 of 27 that leave whole, which misses. Another 5 of its slowest cases hadn't ended. No rate was checked for a precursor of Mo, Ru or Hf, on a native oxide, or for any precursor on a layer.", "The layer is one packing in a small periodic cell, on an ideal slab, and a missing molecule repeats in every cell. A real layer has a range of gaps, and boundaries and dirt, and can spread aside to make room. A co-reactant can also change it, as by hydrolysing a silane's remaining ligands. So these numbers don't say whether a real film grows. No barrier in a layer has been checked against a measurement.", "Forty cases on layers were searched again, from another seed and with twice the effort. In r²SCAN+rVV10, 76 bound states moved by 0.06 eV on average (5% of the binding), and three were lower by 0.2 to 0.9 eV. 126 reactions' tops moved by 0.15 eV (13% of their mean distance from the gas's level): 12 were lower by 0.2 to 1.3 eV, and 14 higher by 0.2 to 1.0. So the fastest rate at 250 °C moved over a hundredfold on 17 of 75 faces. Both searches share their potentials and their rules for sites, and can miss the same path.", "Outside the rates, energies are electronic ones, extrapolated to no smearing, with no zero-point, thermal or entropy terms and no spin–orbit coupling. They hold for this slab and coverage, and the slab's size wasn't varied for this case.", "These are calculated steps on ideal slabs, and no forecast of whether or where a film grows, even where the methods agree. A rule that we built on such steps called 22 of 50 published cases of selective deposition rightly (44%), where always saying “no selectivity” gets 25."], "on_the_full_layer": {"the_layer_alone": {"room_above_the_roomiest_site_Å": 2.3, "work_function_eV": 2.78, "dipole_e_Å": 1.76}, "binding": {"doubts": ["Some of these results are doubtful; see the notes after them."], "value": {"quantity": "adsorption energy of the whole precursor, which is negative where it binds", "eV": {"r²SCAN+rVV10": -2.36, "optB88-vdW": -2.11, "rev-vdW-DF2": -1.85}, "agreement": "The slab's 3 methods with dispersion agree on the sign, and span 0.51 eV, or 22% of r²SCAN+rVV10's value."}, "held_by": "the charge that it has traded with the surface, with no bond or hydrogen bond, going by distances", "shortest_distances_Å": {"its Mo to an inhibitor's H": 2.94}, "height_of_its_Mo_above_the_undisturbed_layer's_highest_heavy_atom_Å": 2.6, "bader_charge_of_the_bound_molecule_e": -0.9, "notes_on_the_results": {"doubts": ["The bound precursor is partly or wholly an ion, with no bond to the face or the layer. Such ions repel, so this binding holds only for about one to a cell, and doesn't show that they would fill the sites. No hybrid checked that transfer of charge, which semilocal functionals tend to overstate."]}}, "reactions": [{"sort": "scission of its Mo–Cl bond", "equation": "MoCl₅ → MoCl₄* + Cl*", "outcome": "No barrier to the change of bonds was calculated, since in the learned potential this path's top lay over 0.4 eV under the gas, and the precursor didn't stay whole at its start.", "doubts": ["Some of these results are doubtful; see the notes after them."], "values": [{"quantity": "reaction energy with all the products on the surface, from the layer and the gas apart", "eV": {"r²SCAN+rVV10": -3.05, "optB88-vdW": -2.29, "rev-vdW-DF2": -2.38}, "agreement": "The slab's 3 methods with dispersion agree on the sign, and span 0.76 eV, or 25% of r²SCAN+rVV10's value."}], "states": [{"state": "the products on the surface", "energy_eV": -3.05, "lengths_Å": {"Mo153–Cl154": 3.2, "Mo153–Mo83": 2.78, "Cl154–Mo83": 2.57}, "height_of_its_Mo_above_the_undisturbed_layer's_highest_heavy_atom_Å": -1.1, "bonded_neighbours_Å": {"Mo83": "Cl154 2.57, Cl156 2.75, 11 Mo at 2.68 to 3.24", "Mo153": "N113 2.10, Cl158 2.42, Cl155 2.47, Cl157 2.51, Cl156 2.55, Mo83 2.78, Mo67 2.91, Mo84 3.45", "Cl154": "Mo79 2.39, Mo78 2.43, Mo83 2.57"}, "bader_charges_e": {"Mo83": 0.2, "Mo153": 1.36, "Cl154": -0.64}, "moments_muB": {"cell": 1.59, "Mo83": -0.11, "Mo153": 1.52, "Cl154": 0.01}, "work_function_eV": 3.87, "dipole_e_Å": 0.82}], "positions_Å": {"the products on the surface": "Mo75 5.62 3.83 12.76; Mo78 11.54 7.61 12.69; Mo79 11.01 4.78 12.53; Mo82 9.19 9.70 12.63; Mo83 8.71 6.96 12.80; Mo84 8.28 4.33 12.66; Mo153 7.47 6.46 15.25; Cl154 10.55 6.19 14.41; Cl155 7.05 4.06 14.89; Cl156 8.56 8.74 14.89; Cl157 6.76 7.61 17.36; Cl158 8.96 5.50 16.90"}, "notes_on_the_results": {"doubts": ["The search moved inhibitors by up to 1.9 Å across the face, and the energies include that. No barrier to those moves was calculated, so the layer may block more than this shows."]}}], "not_searched": ["No further reaction was searched, since in the learned potential the precursor reacts freely with the face itself."], "rates": {"celsius": [250, 400, 550], "gas_pressure_Pa": 10, "log10_collisions_with_a_site_per_second": [4.1, 4.1, 4.0], "the_whole_molecule": {"vibrations": "estimated", "entropy_of_adsorption_J_per_mol_K_at_400_C_and_1_bar": -172, "desorption": {"log10_prefactor_per_second_at_400_C": 16.8, "arrhenius_activation_energy_eV_at_400_C": {"r²SCAN+rVV10": 2.21, "rev-vdW-DF2": 1.71, "optB88-vdW": 1.97}, "log10_rate_constant_per_second": {"r²SCAN+rVV10": [-4.5, 0.3, 3.3], "rev-vdW-DF2": [0.4, 4.1, 6.4], "optB88-vdW": [-2.1, 2.1, 4.8], "spread": [4.9, 3.8, 3.1]}}, "log10_share_of_sites_taken_if_it_did_not_react": {"r²SCAN+rVV10": [0.0, 0.0, -0.1], "rev-vdW-DF2": [0.0, -0.3, -2.3], "optB88-vdW": [0.0, 0.0, -0.8], "spread": [0.0, 0.3, 2.2]}}, "reactions": [{"equation": "MoCl₅ → MoCl₄* + Cl*", "note": "No barrier was found on the path to its product, so its rate is an upper limit.", "vibrations": "from the clean face and estimated", "log10_chance_that_a_colliding_molecule_reacts_before_it_leaves": {"r²SCAN+rVV10": [0.0, 0.0, -0.4], "rev-vdW-DF2": [0.0, -1.3, -4.3], "optB88-vdW": [0.0, -2.0, -4.9], "spread": [0.0, 2.0, 4.5]}, "log10_rate_per_site_per_second": {"r²SCAN+rVV10": [4.1, 4.1, 3.6], "rev-vdW-DF2": [4.1, 2.8, -0.3], "optB88-vdW": [4.1, 2.1, -0.8], "spread": [0.0, 2.0, 4.4]}}]}}, "on_the_layer_with_one_molecule_missing": {"the_layer_alone": {"room_above_the_roomiest_site_Å": 4.7, "work_function_eV": 3.46, "dipole_e_Å": 1.19}, "binding": {"value": {"quantity": "adsorption energy of the whole precursor, which is negative where it binds", "eV": {"r²SCAN+rVV10": -7.22, "optB88-vdW": -6.67, "rev-vdW-DF2": -6.71}, "agreement": "The slab's 3 methods with dispersion agree on the sign, and span 0.55 eV, or 8% of r²SCAN+rVV10's value."}, "held_by": "bonding of its Mo to the face's Mo and bonding of its Cl to the face's Mo", "shortest_distances_Å": {"its Mo to the face's Mo": 2.6}, "height_of_its_Mo_above_the_undisturbed_layer's_highest_heavy_atom_Å": -1.6, "bader_charge_of_the_bound_molecule_e": -2.06, "notes": ["In optB88-vdW the atoms' moments differ much from r²SCAN+rVV10's in the bound precursor.", "In rev-vdW-DF2 the atoms' moments differ much from r²SCAN+rVV10's in the bound precursor."]}, "reactions": [{"sort": "scission of its Mo–Cl bond", "equation": "MoCl₅ → MoCl₄* + Cl*, where the product has changes beyond this equation (1 more Cl parted from the Mo)", "outcome": "No barrier to the change of bonds was calculated, since in the learned potential this path's top lay over 0.4 eV under the gas, and the precursor didn't stay whole at its start.", "doubts": ["Some of these results are doubtful; see the notes after them."], "values": [{"quantity": "reaction energy with all the products on the surface, from the layer and the gas apart", "eV": {"r²SCAN+rVV10": -8.0, "optB88-vdW": -7.39, "rev-vdW-DF2": -7.46}, "agreement": "The slab's 3 methods with dispersion agree on the sign, and span 0.61 eV, or 8% of r²SCAN+rVV10's value."}], "states": [{"state": "the products on the surface", "energy_eV": -8.0, "lengths_Å": {"Mo121–Cl123": 3.4, "Mo121–Mo88": 2.55, "Cl123–Mo71": 2.47}, "height_of_its_Mo_above_the_undisturbed_layer's_highest_heavy_atom_Å": -1.8, "bonded_neighbours_Å": {"Mo71": "Cl123 2.47, 10 Mo at 2.58 to 3.21", "Mo88": "11 Mo at 2.55 to 3.19, Cl123 2.61", "Mo121": "Cl125 2.37, Cl126 2.46, Cl122 2.66, Mo85 2.50, Mo88 2.55, Mo86 2.58", "Cl123": "Mo71 2.47, Mo88 2.61, Mo84 2.64"}, "bader_charges_e": {"Mo71": 0.13, "Mo88": 0.13, "Mo121": 0.71, "Cl123": -0.66}, "work_function_eV": 4.01, "dipole_e_Å": 0.71}], "positions_Å": {"the products on the surface": "Mo68 10.28 -0.57 12.63; Mo71 7.90 1.56 12.64; Mo74 13.78 5.41 12.60; Mo76 5.36 1.11 12.63; Mo79 11.09 4.89 12.60; Mo80 16.09 3.27 12.60; Mo81 15.59 0.53 12.62; Mo84 8.46 4.30 12.58; Mo85 13.37 2.71 12.64; Mo86 13.00 0.04 12.69; Mo88 10.62 2.17 12.63; Mo121 12.20 1.62 14.57; Cl122 12.58 4.25 14.62; Cl123 8.96 2.65 14.58; Cl124 16.70 1.75 14.53; Cl125 12.87 1.77 16.84; Cl126 11.71 -0.78 14.79"}, "notes_on_the_results": {"doubts": ["Bonds that the equation doesn't show have changed in the products on the surface (Mo121–Cl124 parted), and its energy includes that."]}}, {"sort": "the reaction of a pose as DFT relaxed it", "equation": "MoCl₅ → its products* (Mo–Cl parted)", "outcome": "A pose that the learned potential had reached from the gas, with springs keeping the precursor whole, reacted as DFT relaxed it. No barrier before that pose was searched for.", "values": [{"quantity": "reaction energy with all the products on the surface, from the layer and the gas apart", "eV": {"r²SCAN+rVV10": -7.8, "optB88-vdW": -7.18, "rev-vdW-DF2": -7.26}, "agreement": "The slab's 3 methods with dispersion agree on the sign, and span 0.62 eV, or 8% of r²SCAN+rVV10's value."}], "states": [{"state": "the products on the surface", "energy_eV": -7.8, "height_of_its_Mo_above_the_undisturbed_layer's_highest_heavy_atom_Å": -1.8, "bonded_neighbours_Å": {"Mo121": "Cl126 2.34, Cl122 2.46, Cl123 2.61, Mo88 2.50, Mo86 2.57, Mo85 2.64, Mo68 3.03"}, "bader_charges_e": {"Mo121": 0.78}, "work_function_eV": 3.91, "dipole_e_Å": 0.8}]}], "not_searched": ["No further reaction was searched, since in the learned potential the precursor reacts freely with the face itself."], "note_on_the_rates": "The bound precursor hardly leaves at these temperatures, so its metal is taken up however slowly it then reacts.", "rates": {"celsius": [250, 400, 550], "gas_pressure_Pa": 10, "log10_collisions_with_a_site_per_second": [4.1, 4.1, 4.0], "the_whole_molecule": {"vibrations": "estimated", "entropy_of_adsorption_J_per_mol_K_at_400_C_and_1_bar": -195, "desorption": {"log10_prefactor_per_second_at_400_C": 18.1, "arrhenius_activation_energy_eV_at_400_C": {"r²SCAN+rVV10": 7.08, "rev-vdW-DF2": 6.57, "optB88-vdW": 6.53}, "log10_rate_constant_per_second": {"r²SCAN+rVV10": [-50.2, -34.9, -25.3], "rev-vdW-DF2": [-45.3, -31.2, -22.2], "optB88-vdW": [-44.9, -30.8, -22.0], "spread": [5.3, 4.1, 3.3]}}, "log10_share_of_sites_taken_if_it_did_not_react": {"r²SCAN+rVV10": [0.0, 0.0, 0.0], "rev-vdW-DF2": [0.0, 0.0, 0.0], "optB88-vdW": [0.0, 0.0, 0.0], "spread": [0.0, 0.0, 0.0]}}, "reactions": [{"equation": "MoCl₅ → MoCl₄* + Cl*, where the product has changes beyond this equation (1 more Cl parted from the Mo)", "note": "No barrier was found on the path to its product, so its rate is an upper limit.", "vibrations": "from the clean face and estimated", "log10_chance_that_a_colliding_molecule_reacts_before_it_leaves": {"r²SCAN+rVV10": [0.0, 0.0, 0.0], "rev-vdW-DF2": [0.0, 0.0, 0.0], "optB88-vdW": [0.0, 0.0, 0.0], "spread": [0.0, 0.0, 0.0]}, "log10_rate_per_site_per_second_if_it_were_the_only_reaction": {"r²SCAN+rVV10": [4.1, 4.1, 4.0], "rev-vdW-DF2": [4.1, 4.1, 4.0], "optB88-vdW": [4.1, 4.1, 4.0], "spread": [0.0, 0.0, 0.0]}}, {"equation": "MoCl₅ → its products* (Mo–Cl parted)", "note": "No barrier was found on the path to its product, so its rate is an upper limit.", "vibrations": "estimated", "log10_rate_per_site_per_second_if_it_were_the_only_reaction": {"r²SCAN+rVV10": [4.1, 4.1, 4.0], "rev-vdW-DF2": [4.1, 4.1, 4.0], "optB88-vdW": [4.1, 4.1, 4.0], "spread": [0.0, 0.0, 0.0]}}]}}, "run_times": ["annealing of the layer with the learned potential PET-MAD and D3(BJ), 2 runs (120 to 152 atoms): 242 to 496 s each on 16 vCPUs (AMD EPYC).", "search for the precursor's poses on the layer with the learned potential PET-MAD and D3(BJ), 2 runs (126 to 158 atoms): 523 to 563 s each on 16 vCPUs (AMD EPYC, Intel Xeon).", "search for the precursor's reaction in the layer with the learned potential PET-MAD and D3(BJ), 2 runs (126 to 158 atoms): 1,312 to 4,201 s each on 16 vCPUs (AMD EPYC).", "r²SCAN+rVV10 relaxation of a molecule in the DFT code, with the learned potential PET-MAD choosing the steps (6 atoms): 102 s on 8 vCPUs (AMD EPYC).", "r²SCAN+rVV10 single point of a molecule in the DFT code, with a search for lower electronic states (6 atoms): 49 s on 8 vCPUs (AMD EPYC).", "r²SCAN+rVV10 relaxation, with the learned potential PET-MAD choosing the steps, 7 runs (126 to 158 atoms): 355 to 1,522 s each on 32 vCPUs (AMD EPYC, Intel Xeon).", "anneals by molecular dynamics, and relaxations with a learned potential, and not DFT, 2 runs (126 to 158 atoms): 73 to 150 s each on one shared H100.", "r²SCAN+rVV10 single point, with a search for lower electronic states, 5 runs (126 to 158 atoms): 313 to 1,169 s each on 32 vCPUs (AMD EPYC, Intel Xeon).", "r²SCAN+rVV10 relaxation, with the learned potential PET-MAD choosing the steps, 2 runs (120 to 152 atoms): 88 to 137 s each on 16 vCPUs (Intel Xeon).", "r²SCAN+rVV10 single point, with a search for lower electronic states, 2 runs (120 to 152 atoms): 1,118 to 1,841 s each on 16 vCPUs (AMD EPYC).", "rev-vdW-DF2 single point, with a search for lower electronic states, 4 runs (120 to 152 atoms): 595 to 787 s each on 16 vCPUs (AMD EPYC, Intel Xeon).", "optB88-vdW single point, with a search for lower electronic states, 4 runs (120 to 152 atoms): 349 to 647 s each on 16 vCPUs (AMD EPYC).", "rev-vdW-DF2 single point of a molecule in the DFT code, with a search for lower electronic states (6 atoms): 35 s on 8 vCPUs (AMD EPYC).", "optB88-vdW single point of a molecule in the DFT code, with a search for lower electronic states (6 atoms): 52 s on 8 vCPUs (AMD EPYC).", "rev-vdW-DF2 single point, with a search for lower electronic states, 3 runs (126 to 158 atoms): 200 to 256 s each on 32 vCPUs (AMD EPYC).", "optB88-vdW single point, with a search for lower electronic states, 3 runs (126 to 158 atoms): 260 to 299 s each on 32 vCPUs (AMD EPYC, Intel Xeon)."]}